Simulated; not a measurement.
{"series": "Ions by the loss of X from Hf(py)X4, in the gas", "what_changes": "the ligand X", "about": "These values are gathered from the members' own records, and the series may have further members that aren't given here. A pair of members is compared in the methods that have both. The methods disagree on it if two put it in opposite orders, each by more than any stated margin, and it's otherwise too close to tell if one is within that margin. Signs are counted likewise. A percentage is null where the mean size is within the margin. Agreement between methods doesn't show that they're right.", "quantities": [{"quantity": "the threshold at 0 K of dissociative attachment, with the electron on what is lost, in eV", "methods_and_checks": ["A threshold is the least energy that an electron has to bring for the parts at rest, with no barrier or resonance calculated, and a negative one means that the step gives out energy. Single points in PySCF, in a triple-zeta basis with diffuse functions (quadruple zeta for CCSD(T)), on ωB97X-D3(BJ) structures, with a shared spin–orbit shift and, unless the value is vertical, zero-point energy. A member may never have been made. Each ion has the lowest form that any start reached. Other isomers weren't searched for, and may lie lower. Thresholds of attachment aren't checked against measurements."], "members": [{"member": "e⁻ + HfF4(py) → HfF3(py) + F⁻ (X = F)", "ωB97M-V": 3.33, "PBE0-D3(BJ)": 3.12, "r²SCAN-D4": 3.17, "B2GP-PLYP-D3(BJ)": 3.41}, {"member": "e⁻ + HfCl4(py) → HfCl3(py) + Cl⁻ (X = Cl)", "ωB97M-V": 1.21, "PBE0-D3(BJ)": 1.03, "r²SCAN-D4": 0.94, "B2GP-PLYP-D3(BJ)": 1.36}, {"member": "e⁻ + Hf(OMe)4(py) → Hf(OMe)3(py) + OCH3⁻ (X = OMe, methoxo)", "ωB97M-V": 2.89, "PBE0-D3(BJ)": 2.66, "r²SCAN-D4": 2.64, "B2GP-PLYP-D3(BJ)": 3.01}], "agreement": {"margin": 0.05, "all methods": {"on_each_member's_sign": {"agree": 3, "disagree": 0}, "on_each_pair's_order": {"agree": 3, "disagree": 0}}, "PBE0-D3(BJ) against ωB97M-V": {"on_each_member's_sign": {"agree": 3, "disagree": 0}, "on_each_pair's_order": {"agree": 3, "disagree": 0}, "mean_difference": -0.207, "mean_absolute_difference_as_percent_of_the_mean_size": 8.3, "mean_absolute_difference_in_changes_between_members_as_percent_of_their_mean_size": 2.4}, "r²SCAN-D4 against ωB97M-V": {"on_each_member's_sign": {"agree": 3, "disagree": 0}, "on_each_pair's_order": {"agree": 3, "disagree": 0}, "mean_difference": -0.227, "mean_absolute_difference_as_percent_of_the_mean_size": 9.2, "mean_absolute_difference_in_changes_between_members_as_percent_of_their_mean_size": 5.2}, "B2GP-PLYP-D3(BJ) against ωB97M-V": {"on_each_member's_sign": {"agree": 3, "disagree": 0}, "on_each_pair's_order": {"agree": 3, "disagree": 0}, "mean_difference": 0.117, "mean_absolute_difference_as_percent_of_the_mean_size": 4.7, "mean_absolute_difference_in_changes_between_members_as_percent_of_their_mean_size": 3.3}}}, {"quantity": "the threshold at 0 K of dissociative ionisation, in eV", "methods_and_checks": ["A threshold is the least energy that an electron has to bring for the parts at rest, with no barrier or resonance calculated, and a negative one means that the step gives out energy. Single points in PySCF, in a triple-zeta basis with diffuse functions (quadruple zeta for CCSD(T)), on ωB97X-D3(BJ) structures, with a shared spin–orbit shift and, unless the value is vertical, zero-point energy. A member may never have been made. Each ion has the lowest form that any start reached. Other isomers weren't searched for, and may lie lower. The check that follows covers only the members that are marked as within it. On 16 measured thresholds of dissociative ionisation (of halomethanes, three hydrides and three carbonyls), ωB97M-V is off by a mean of 0.25 eV (2.1%), which passes the limit of 3% that was set beforehand, as do its trends."], "members": [{"member": "e⁻ + HfF4(py) → HfF3(py)⁺ + F + 2 e⁻ (X = F)", "ωB97M-V": 12.21, "PBE0-D3(BJ)": 12.01, "r²SCAN-D4": 12.19, "B2GP-PLYP-D3(BJ)": 12.18}, {"member": "e⁻ + HfCl4(py) → HfCl3(py)⁺ + Cl + 2 e⁻ (X = Cl)", "ωB97M-V": 10.38, "PBE0-D3(BJ)": 10.28, "r²SCAN-D4": 10.33, "B2GP-PLYP-D3(BJ)": 10.34}, {"member": "e⁻ + Hf(OMe)4(py) → Hf(OMe)3(py)⁺ + OCH3 + 2 e⁻ (X = OMe, methoxo)", "ωB97M-V": 8.85, "PBE0-D3(BJ)": 8.64, "r²SCAN-D4": 8.68, "B2GP-PLYP-D3(BJ)": 8.85}], "agreement": {"margin": 0.05, "all methods": {"on_each_member's_sign": {"agree": 3, "disagree": 0}, "on_each_pair's_order": {"agree": 3, "disagree": 0}}, "PBE0-D3(BJ) against ωB97M-V": {"on_each_member's_sign": {"agree": 3, "disagree": 0}, "on_each_pair's_order": {"agree": 3, "disagree": 0}, "mean_difference": -0.17, "mean_absolute_difference_as_percent_of_the_mean_size": 1.6, "mean_absolute_difference_in_changes_between_members_as_percent_of_their_mean_size": 3.3}, "r²SCAN-D4 against ωB97M-V": {"on_each_member's_sign": {"agree": 3, "disagree": 0}, "on_each_pair's_order": {"agree": 3, "disagree": 0}, "mean_difference": -0.08, "mean_absolute_difference_as_percent_of_the_mean_size": 0.8, "mean_absolute_difference_in_changes_between_members_as_percent_of_their_mean_size": 4.5}, "B2GP-PLYP-D3(BJ) against ωB97M-V": {"on_each_member's_sign": {"agree": 3, "disagree": 0}, "on_each_pair's_order": {"agree": 3, "disagree": 0}, "mean_difference": -0.0233, "mean_absolute_difference_as_percent_of_the_mean_size": 0.2, "mean_absolute_difference_in_changes_between_members_as_percent_of_their_mean_size": 1.2}}}, {"quantity": "the threshold at 0 K of dissociative attachment, with the electron on what remains, in eV", "methods_and_checks": ["A threshold is the least energy that an electron has to bring for the parts at rest, with no barrier or resonance calculated, and a negative one means that the step gives out energy. Single points in PySCF, in a triple-zeta basis with diffuse functions (quadruple zeta for CCSD(T)), on ωB97X-D3(BJ) structures, with a shared spin–orbit shift and, unless the value is vertical, zero-point energy. A member may never have been made. Each ion has the lowest form that any start reached. Other isomers weren't searched for, and may lie lower. Thresholds of attachment aren't checked against measurements."], "members": [{"member": "e⁻ + HfF4(py) → HfF3(py)⁻ (rearranged) + F (X = F)", "note": "HfF3(py)⁻ has 1 new Hf–C contact at a bonding distance (2.23 Å). So this value isn't comparable with an intact ion's.", "ωB97M-V": 5.02, "PBE0-D3(BJ)": 4.87, "r²SCAN-D4": 5.05, "B2GP-PLYP-D3(BJ)": 5.08}, {"member": "e⁻ + HfCl4(py) → HfCl3(py)⁻ (rearranged) + Cl (X = Cl)", "note": "HfCl3(py)⁻ has 1 new Hf–C contact at a bonding distance (2.19 Å). So this value isn't comparable with an intact ion's.", "ωB97M-V": 2.63, "PBE0-D3(BJ)": 2.58, "r²SCAN-D4": 2.63, "B2GP-PLYP-D3(BJ)": 2.68}, {"member": "e⁻ + Hf(OMe)4(py) → Hf(OMe)3(py)⁻ (rearranged) + OCH3 (X = OMe, methoxo)", "note": "Hf(OMe)3(py)⁻ has 1 new Hf–C contact at a bonding distance (2.23 Å). So this value isn't comparable with an intact ion's.", "ωB97M-V": 3.46, "PBE0-D3(BJ)": 3.26, "r²SCAN-D4": 3.28, "B2GP-PLYP-D3(BJ)": 3.62}], "agreement": {"margin": 0.05, "all methods": {"on_each_member's_sign": {"agree": 3, "disagree": 0}, "on_each_pair's_order": {"agree": 3, "disagree": 0}}, "PBE0-D3(BJ) against ωB97M-V": {"on_each_member's_sign": {"agree": 3, "disagree": 0}, "on_each_pair's_order": {"agree": 3, "disagree": 0}, "mean_difference": -0.133, "mean_absolute_difference_as_percent_of_the_mean_size": 3.6, "mean_absolute_difference_in_changes_between_members_as_percent_of_their_mean_size": 6.3}, "r²SCAN-D4 against ωB97M-V": {"on_each_member's_sign": {"agree": 3, "disagree": 0}, "on_each_pair's_order": {"agree": 3, "disagree": 0}, "mean_difference": -0.05, "mean_absolute_difference_as_percent_of_the_mean_size": 1.9, "mean_absolute_difference_in_changes_between_members_as_percent_of_their_mean_size": 8.8}, "B2GP-PLYP-D3(BJ) against ωB97M-V": {"on_each_member's_sign": {"agree": 3, "disagree": 0}, "on_each_pair's_order": {"agree": 3, "disagree": 0}, "mean_difference": 0.09, "mean_absolute_difference_as_percent_of_the_mean_size": 2.4, "mean_absolute_difference_in_changes_between_members_as_percent_of_their_mean_size": 4.6}}}]}